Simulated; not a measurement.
{"property": "core-level binding energies and their shifts (XPS)", "surface": "bare α-Al₂O₃(0001)", "species": "CH2 (methylene), adsorbed whole. Its C is bonded to 1 Al and 1 O of the surface.", "structure_from": "r²SCAN+rVV10 in our DFT code relaxed it, after a search with a learned potential. It's the lowest structure found in which the adsorbate stays whole, and its reactions, which may lead lower, weren't searched for. In that functional it lies at -2.79 eV from the clean slab and the free adsorbate.", "series": ["Core levels after adsorption of CHx on bare α-Al₂O₃(0001), changing the number of H", "Core levels after adsorption of CH2 on bare oxides, changing the oxide", "Core levels after adsorption of CH2 on α-Al₂O₃(0001), changing how the surface is ended"], "slab": "The slab was cut from the bulk crystal, with 4 Al–O₃–Al layers, of which the lowest is held. Its back is bare and relaxed. Here its cell has 56 Al, 84 O, C and 2 H in all, on 1.37 nm², which makes 0.73 of the added species per nm².", "definition": "A binding energy is the energy that takes one electron out of that atom's core shell, with the other electrons relaxed and the nuclei held, as in the main line of an X-ray photoelectron spectrum (XPS). It counts from the clean face's vacuum level, with the substrate's own lines held where they are on the clean face, as spectra are aligned in practice. A measured spectrum counts from the sample's Fermi level, and so lies several eV lower, so it's the distances between the lines here, the substrate's included, that compare with one. A shift is this line less the other, so that a positive one is a higher binding energy. Its initial-state part is the change in the depth of the shell's Kohn–Sham level without a hole, and its final-state part is the rest, which is negative where the hole is better screened. Satellites, multiplets and vibrations are left out.", "method": "Plane-wave PAW DFT in VASP 6.6.1, in r²SCAN, HSE06 and PBEsol, all on that one structure, with a cutoff of 450 eV, real-space projectors, Gaussian smearing of 0.05 eV, the Γ point, and the Coulomb kernel cut off across the vacuum. The PAW files are Al_GW, O, C and H. Each energy is the difference of two self-consistent total energies, with and without the hole (ΔSCF). The hole is spherical and has no spin, and the rest of the core is frozen. The runs have no spin. The electron leaves the slab. Our own classical correction turns the thin slab, with a hole in every cell, into a thick solid with one hole. It treats the hole as a charge in a layered dielectric (after Komsa and Pasquarello, Phys. Rev. Lett. 110, 095505, 2013), whose permittivity is the slab's own answer to a field in r²SCAN. With a hole the bands' fillings are held, with few or no empty bands, so VASP's warnings of too few bands and of their order are expected. The energy is minimised until a step gains under 3 meV, or for at most 16 steps (twice, if those still gain over 30), in PBEsol from the ground state's orbitals, and then in each other functional from the last one's. That aims at the state which grows out of the ground state, though where the hole pulls an empty level down, electrons can drift into it. Charges are Bader's, from critic2, and count the hole's own. They're only a rough guide to a shift, since a hole makes its atom's basin swell, and the border between two atoms of one element moves easily. So a species' gain of Bader electrons overstates what the hole draws from the slab, most of all where its atom is bonded to the surface. A bond here is a distance within about 0.4 Å of the sum of two covalent radii.", "scale": "The calculation gives only differences, so each functional is made to match one measured line of each element, which no shift depends on: C 1s at 290.84 eV in CH4 gas (as given by Wang and Chong, 2025); O 1s at 539.9 eV in H2O gas (as given by Ozaki et al., 2016); Al 2p3/2 at 72.7 eV from the Fermi level in aluminium (as given by Preobrajenski et al., 2021), with HSE06 made to match r²SCAN on AlCl3 gas instead. ", "known_errors": "Our lab check was on OH, water and small molecules on oxides, half of them on TiO₂. r²SCAN missed 14 measured shifts between two lines of one element in one sample by 0.30 eV on average, or 11% of their mean size (HSE06 by 0.31 eV and PBEsol by 0.29 eV), and by 1.1 at most, and had the right sign in 14 of the 14 of 0.2 eV or more. It missed 4 distances between lines of unlike elements by 0.34 eV on average, or 0.16% (HSE06 by 0.26 eV and PBEsol by 0.53 eV), and by 0.5 at most. That met our own marks. The scale of Al is set in a metallic crystal, and carries over to other materials less well. On such scales r²SCAN's binding energies of gases were off from measurements by -0.1 to +0.1 eV for Sn, -1.2 to -0.3 eV for Ti, -1.1 to -0.3 eV for Cr, +0.3 to +0.4 eV for Fe and +0.2 to +0.9 eV for Co (at most 0.3%), and no other element was tested. A distance between such a line and another element's has that error too, and shifts between like compounds should be surer. On the molecules by which we chose the PAW files, r²SCAN's shifts differed on average from those of all-electron PySCF, whose whole core relaxes, by 0.05 eV for C (1%; 10 molecules; 0.03 eV in the final-state part alone), 0.03 eV for O (2%; 8 molecules; 0.05 eV in the final-state part alone) and 0.15 eV for Al (6%; 6 molecules; 0.09 eV in the final-state part alone). In tests on a few insulators and semiconductors, a line moved by 0.03 eV on average and 0.16 at most with the holes twice as far apart, at the same coverage (21 holes, in PBEsol); by 0.03 eV on average and 0.10 at most with a thicker slab (9 holes, in PBEsol); by 0.01 eV on average and 0.08 at most with a finer k-mesh (15 holes, in PBEsol); by 0.03 eV on average and 0.13 at most with a cutoff of 600 eV and exact projectors (9 holes, in r²SCAN). Between our thin slabs of one compound, the distance of the substrate's own lines from each other varies by up to about 0.4 eV (0.7 in SrTiO₃). No shift of a surface species from a free molecule was checked against measurements, and such a one also has the error of the face's vacuum level. The lines are for this coverage, and include the field of the species in the other cells. In three PBEsol tests outside metals, a quarter of the coverage moved a line by 0.14 to 0.37 eV, or 14 to 27% of the species' change to the vacuum level. A line also depends on its structure: bonds 0.02 Å shorter moved one molecule's Hf 4f by 0.22 eV.", "substrate": {"about": "Its own lines are of a hole on one atom near the clean slab's middle, which is only 3 Å under its outermost atoms, moved by their initial-state shifts to the mean of that element's atoms there.", "binding_energy_eV": {"Al 2p3/2": {"r²SCAN": 78.69, "HSE06": 78.57, "PBEsol": 78.47}, "O 1s": {"r²SCAN": 535.34, "HSE06": 535.24, "PBEsol": 535.46}}, "electronic_permittivity_in_the_slab's_middle_in_r²SCAN": 3.2, "change_of_the_vacuum_level_from_the_clean_face's_in_r²SCAN_eV": 0.02}, "lines": [{"line": "C 1s", "atom": "C1", "which_is": "C in CH2, bonded to 2 H, and to O and Al of the surface", "atoms_like_it_with_itself": 1, "bond_lengths_ang": {"H": [1.09, 1.09], "surface O": [1.55], "surface Al": [1.92]}, "height_over_the_clean_face's_outermost_heavy_atom_ang": 1.4, "binding_energy_eV": {"r²SCAN": 289.73, "HSE06": 289.8, "PBEsol": 289.81}, "shifts": [{"from": "free CH4's C bonded to 4 H", "eV": {"r²SCAN": -1.11, "HSE06": -1.04, "PBEsol": -1.03}, "initial-state_part_in_r²SCAN_eV": 0.98, "final-state_part_in_r²SCAN_eV": -2.09}], "in_r²SCAN": {"bader_charge_without_and_with_the_hole_e": [-0.31, -0.82], "species'_gain_of_bader_electrons_with_the_hole": 0.61, "correction_for_the_hole's_images_already_included_eV": 2.29}}, {"line": "O 1s", "atom": "O2", "which_is": "surface O bonded to 3 Al, and to C of the species", "atoms_like_it_with_itself": 1, "bond_lengths_ang": {"Al": [1.84, 1.86, 1.96], "species C": [1.55]}, "height_over_the_clean_face's_outermost_heavy_atom_ang": -0.1, "binding_energy_eV": {"r²SCAN": 536.81, "HSE06": 536.74, "PBEsol": 537.0}, "shifts": [{"from": "the substrate's own line", "eV": {"r²SCAN": 1.47, "HSE06": 1.5, "PBEsol": 1.53}, "initial-state_part_in_r²SCAN_eV": 1.25, "final-state_part_in_r²SCAN_eV": 0.22}], "in_r²SCAN": {"bader_charge_without_and_with_the_hole_e": [-1.41, -0.83], "correction_for_the_hole's_images_already_included_eV": 2.2}}, {"line": "Al 2p3/2", "atom": "Al3", "which_is": "surface Al bonded to 3 O, and to C of the species", "atoms_like_it_with_itself": 1, "bond_lengths_ang": {"O": [1.71, 1.71, 1.86], "species C": [1.92]}, "height_over_the_clean_face's_outermost_heavy_atom_ang": 0.4, "binding_energy_eV": {"r²SCAN": 78.36, "HSE06": 78.3, "PBEsol": 78.26}, "shifts": [{"from": "the substrate's own line", "eV": {"r²SCAN": -0.33, "HSE06": -0.27, "PBEsol": -0.22}, "initial-state_part_in_r²SCAN_eV": -0.64, "final-state_part_in_r²SCAN_eV": 0.31}], "in_r²SCAN": {"bader_charge_without_and_with_the_hole_e": [2.41, 2.75], "correction_for_the_hole's_images_already_included_eV": 2.2}}], "agreement_of_the_functionals": {"shifts_whose_sign_they_agree_on": 3, "shifts_whose_sign_they_disagree_on": 0, "their_mean_span": "0.08 eV, or 8% of the shifts' mean size"}, "clean_face's_top_atoms'_binding_energies_in_r²SCAN_eV": ["Al bonded to 3 O, 0.0 Å deep: 79.04", "O bonded to 3 Al, 0.1 Å deep: 535.48", "Al bonded to 6 O, 1.0 Å deep: 78.19", "Al bonded to 6 O, 1.3 Å deep: 78.65"], "structure": {"about": "In Å, with z along the outward normal. The atoms with lines are numbered, and the rest of the species and the slab's nearest atoms follow.", "cell_ang": [[12.576, 0.0, 0.0], [-6.288, 10.891, 0.0], [0.0, 0.0, 19.0]], "atoms": ["C1 0.00 0.00 0.00", "O2 0.13 0.00 -1.55", "Al3 -1.53 0.62 -0.97", "H 0.77 0.66 0.38", "H 0.13 -1.03 0.33", "O -1.71 2.21 -1.56", "O -2.71 -0.47 -1.57", "Al 1.28 1.12 -2.45", "Al 0.37 -1.53 -2.75", "O -0.79 -2.43 -1.56", "O 1.55 -0.36 -3.69", "O 1.76 -2.04 -1.56", "O -0.11 1.56 -3.69", "O 0.87 2.61 -1.54", "O 2.77 0.67 -1.55", "O -1.20 -1.06 -3.71", "Al -3.22 2.64 -2.42", "O -4.34 1.54 -1.54", "Al -2.31 -1.99 -2.41", "Al 3.07 -0.98 -1.46", "O -2.95 1.21 -3.72", "Al -4.10 0.06 -2.70", "Al -0.54 3.14 -2.68", "Al -1.43 0.57 -4.56", "Al -0.53 -4.09 -1.43"]}, "run_times": ["the ground state of a slab in VASP, in PBEsol and then r²SCAN and then HSE06, with its answer to a field (143 atoms): 1,476 s on 16 vCPUs (Intel Xeon).", "a core hole of a slab in VASP, in PBEsol and then r²SCAN and then HSE06, 3 runs (143 atoms): 794 to 1,199 s each on 16 vCPUs (AMD EPYC, Intel Xeon)."]}